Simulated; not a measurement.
{"formula": "Cd3ZnSe4", "space_group": "P-43m", "property": "Seebeck coefficient against doping and temperature", "of": {"carriers": "holes"}, "method": {"name": "Boltzmann equation at a constant relaxation time, on r²SCAN's bands with spin–orbit coupling and without rVV10", "program": "The DFT code and BoltzTraP2 26.3.1"}, "notes": ["BoltzTraP2 interpolated the bands from 73 k-points that symmetry leaves distinct, and misses further points near the edges by about 1 meV.", "Each mass is that of one parabolic band with as many holes and the same conductivity or Seebeck coefficient.", "While one sign of carrier conducts, the coefficient depends on how the relaxation time changes with energy, and not on its length. The second set of values has scattering in proportion to the density of states, which in doped crystals missed measurements by more, nearly always falling short, and sometimes had the wrong sign.", "Doping only moves the Fermi level in the static crystal's bands, which is crude at 10²¹ per cm³. Phonon drag and polarons are left out, and whether the crystal can be so doped or so heated isn't calculated.", "The remaining notes are on the crystal's structure and ground state.", "The gap in r²SCAN+rVV10 is typically 20 to 30% too narrow, by our tests."], "caution": "Some of these results are doubtful; see the notes after them.", "structure": {"cell": {"a": 5.984}, "sites": [["Cd", "3c", 0, 0.5, 0.5], ["Zn", "1a", 0, 0, 0], ["Se", "4e", 0.2376, 0.2376, 0.2376]], "relaxed_in": "r²SCAN+rVV10", "starting_structure": "a calculated one from the Materials Project"}, "values": {"net_doping_per_cm3": [1e+18, 1e+19, 1e+20, 1e+21], "seebeck_coefficient_microvolt_per_K": {"300 K": [519, 323, 146, 49], "600 K": [622, 425, 236, 99], "900 K": [682, 493, 300, 142]}, "seebeck_coefficient_with_scattering_by_density_of_states_microvolt_per_K": {"300 K": [461, 267, 99, 17], "600 K": [555, 358, 172, 43], "900 K": [337, 412, 224, 73]}, "conductivity_over_relaxation_time_1e18_per_ohm_m_s": {"300 K": [0.034, 0.34, 3.3, 28], "600 K": [0.031, 0.31, 3.1, 27], "900 K": [0.03, 0.29, 2.9, 27]}, "undoped_seebeck_coefficient_microvolt_per_K": {"600 K": -706, "900 K": -459}, "undoped_seebeck_coefficient_with_scattering_by_density_of_states_microvolt_per_K": {"600 K": -909, "900 K": -598}, "undoped_conductivity_over_relaxation_time_1e18_per_ohm_m_s": {"600 K": 9.8e-05, "900 K": 0.0064}, "undoped_carriers_of_each_sign_per_cm3": {"600 K": 380000000000000.0, "900 K": 2.7e+16}, "fermi_level_below_the_valence_band_top_eV": {"300 K": [-0.09, -0.03, 0.05, 0.24], "600 K": [-0.24, -0.12, 0.01, 0.23], "900 K": [-0.42, -0.24, -0.05, 0.21]}, "conductivity_mass_in_electron_masses": {"300 K": [0.83, 0.83, 0.86, 1.0], "600 K": [0.9, 0.9, 0.92, 1.0], "900 K": [0.96, 0.96, 0.97, 1.1]}, "seebeck_mass_in_electron_masses": {"300 K": [1.2, 1.2, 1.3, 1.7], "600 K": [1.4, 1.4, 1.4, 1.8], "900 K": [1.5, 1.5, 1.6, 1.9]}, "highest_power_factor_over_relaxation_time_1e10_W_per_m_K2_s": {"300 K": 7.1, "600 K": 27, "900 K": 54}, "doping_at_that_power_factor_per_cm3": {"300 K": 2e+20, "600 K": 1e+21, "900 K": 1e+21}, "seebeck_coefficient_at_that_power_factor_microvolt_per_K": {"300 K": 118, "600 K": 99, "900 K": 142}, "with_a_coefficient_of_at_least_100_microvolt_per_K": {"highest_power_factor_over_relaxation_time_1e10_W_per_m_K2_s": {"600 K": 27}, "doping_at_that_power_factor_per_cm3": {"600 K": 1e+21}, "seebeck_coefficient_at_that_power_factor_microvolt_per_K": {"600 K": 101}}, "gap_of_these_bands_eV": 1.11}, "ground_state": {"method": "r²SCAN+rVV10", "program": "dft", "energy_above_hull_meV_per_atom": 9, "magnetic_order": "none"}, "notes_on_the_results": {"notes": ["The bands have a gap of 1.11 eV, against a gap of 1.22 eV without spin–orbit coupling.", "Within 0.3 eV of their top, the valence bands have maxima at Γ (one valley, shared by 2 bands).", "The undoped values hang on the gap, and the coefficient above all on the assumption that electrons and holes have the same relaxation time. At 600 and 900 K they hold only for a perfect crystal, since a real one's defects can outnumber so few carriers. At 600 K the coefficient can be tens of μV/K off, since the sums count no state over 18 kT from the Fermi level. At 300 K the gap is too wide for the sums to give them.", "The highest power factor is sought among the dopings of 10¹⁷ to 10²¹ per cm³ that give the coefficient the carriers' own sign, and leave the Fermi level within 0.5 eV of the gap. At 600 and 900 K it is still rising at one of those limits. At 600 K its coefficient is under 100 μV/K in size, so the carriers' own conduction of heat would leave a poor thermoelectric."], "on_the_method": {"known_error": "In our only tests with gaps over 1 eV in r²SCAN, on three oxides and TiCoSb, whose gaps reach 2.2 eV, it fell short of all 14 measured coefficients, typically by a third."}}, "run_times": {"this_property": ["r²SCAN single point, 2 runs (8 atoms): 8 s (54 k-points) and 8 s (256 k-points) on 4 vCPUs (AMD EPYC).", "r²SCAN single point with band energies, 2 runs (8 atoms, 54 k-points): 7 s (bands at 2 k-points) and 9 s (bands at 19 k-points) on 4 vCPUs (AMD EPYC).", "r²SCAN+SOC single point with band energies, 3 runs (8 atoms, 54 k-points): from 12 s (bands at 19 k-points) to 24 s (bands at 50 k-points) on 16 vCPUs (AMD EPYC), summing to 51 s.", "r²SCAN+SOC single point with band energies (8 atoms, 54 k-points, bands at 8 k-points): 25 s on 4 vCPUs (AMD EPYC).", "BoltzTraP2, band interpolation and Boltzmann transport (8 atoms, 18 bands, 73 irreducible k-points): 15 s on 4 vCPUs (Intel Xeon).", "BoltzTraP2, band interpolation and search for valleys (8 atoms, 18 bands, 73 irreducible k-points): 10 s on 4 vCPUs (Intel Xeon).", "Together these used 19 vCPU-minutes."]}}